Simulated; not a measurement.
{"formula": "DySe2", "space_group": "P4/nmm", "property": "optical response and colour of a metal", "method": {"name": "r²SCAN", "program": "our DFT code", "known_error": "In our tests on 21 metals, its reflectance near 633 nm missed the measured one by 4 percentage points in the median, but by 19 to 28 in copper, TiN and AuAl₂, and in an earlier test by 38 in VN."}, "notes": ["The spectrum is that of independent particles, without local fields or spin–orbit coupling. The free electrons' damping isn't calculated, but taken as 0.1 eV. The transitions between bands are smeared by 0.1 eV, and their lifetimes, which would smooth peaks and dips, are left out.", "The 4f electrons of Dy are held in the core, so every transition from or to them is missing.", "The lowest plasmon is taken as the first energy at which ε₁ rises through zero with an ε₂ under 2, or under 5 if that zero is sharp. The strongest peak of energy loss can lie far higher. Over 8 eV ε₁ often grazes zero, so the plasmon can be many eV wide, and another zero could have counted. Its energy hasn't been tested against measurement.", "The remaining notes are on the crystal's structure and ground state.", "A real form can lie above another if it is made at high pressure or temperature. DFT can also misrank two forms, as r²SCAN puts rutile above anatase, and hcp Co above bcc.", "Dy is calculated as trivalent, with its 4f electrons held in the core, so their moment and levels are left out. Its PAW file is pslibrary's, regenerated with an added f projector that was set by agreement with VASP."], "values": {"unscreened_plasma_energy_of_free_electrons_eV": 5.44, "least_unscreened_plasma_energy_over_polarisations_eV": 0.25, "polarisation_of_plasmon_and_onset": "across c", "lowest_plasmon_eV": 18.14, "interband_onset_eV": null, "reflectance_percent": {"450 nm": 17, "550 nm": 28, "633 nm": 50, "650 nm": 53}, "permittivity_at_633_nm": {"ε1": 1.3, "ε2": 1.9}, "dip_in_reflectance": {"wavelength_nm": 480, "reflectance_percent": 16}, "interband_ε2": {"0.5 eV": 2.2, "0.75 eV": 0.73, "1 eV": 0.5, "1.25 eV": 0.69, "1.5 eV": 0.89, "2 eV": 1.6, "3 eV": 2.1, "5 eV": 12}, "colour_CIELAB": {"L*": 63, "a*": 17, "b*": 23, "C*": 29}, "sunlight_absorbed_by_an_opaque_piece_percent": 48, "daylight_through_a_10_nm_film_percent": 68, "width_of_hyperbolic_range_eV": 1.74, "absorption_of_a_small_sphere_in_water_um2_per_um3": {"400 to 700 nm": 24, "700 to 1350 nm": 4.4}, "mean_interband_ε2_from_800_to_2500_nm": 0.82}, "structure": {"origin_choice": 2, "cell": {"a": 4.06, "c": 8.275}, "sites": [["Dy", "2c", 0.25, 0.25, 0.2731], ["Se", "2a", 0.75, 0.25, 0], ["Se", "2c", 0.25, 0.25, 0.6306]], "relaxed_in": "r²SCAN", "starting_structure": "a calculated one from the Materials Project"}, "ground_state": {"method": "r²SCAN", "program": "our DFT code", "energy_above_hull_meV_per_atom": 34, "magnetic_order_without_4f_moments": "none"}, "notes_on_the_results": {"notes": ["A reflectance is a flat surface's at normal incidence, and the colour is that of its mirror reflection in daylight. They and ε are means over polarisations. The film is free-standing, and the sunlight is AM1.5G. The sphere is far smaller than the wavelength, and a value for a range is a mean over photon energy. The dip is the lowest clear local minimum from 390 to 750 nm, and its place is only rough.", "The crystal is so anisotropic that the film is calculated from the whole tensor of ε, and not from its mean. The film's value is the daylight that passes through flat grains which are much wider than the wavelength, averaged over all their orientations, for unpolarised light that falls face on. A single crystal 10 nm thick would pass 61 to 78%, depending on its orientation. A film whose grains are far smaller than its thickness would pass 69%, by Bruggeman's effective medium. We haven't tested either model of the grains against a measured film, and grains of a size between them can give a value outside both.", "The free electrons' plasma energy is 5.44 eV (6.7 across c and 0.3 along c). The plasmon is given for light polarised across c, where the crystal conducts best. That polarisation's ε₁ first rises through zero at 2.33 eV, but with an ε₂ of 2.2 that is too damped to count as a plasmon. With such a loss a zero counts only if its width is under a fifth of its energy, and this one's width is 0.61 eV. The lowest zero that is sharp, or has little loss, is the plasmon at 18.14 eV.", "Up to 8 eV, the mean ε₂ of the transitions between bands has a local peak of 14 at 5.3 eV. For light polarised across c, the ε₂ of the transitions between bands is already over 1 at 0.3 eV, the lowest energy that is looked at, so no onset is given. But it falls under 1 higher up. Counting only energies below 5 eV, it stays there longest from 0.79 eV, and that stretch ends at 1.42 eV. A clear window, in which it stays under 1 just above the plasmon, is looked for only where the plasmon lies under 5 eV.", "At 633 nm, by axis, ε is −3.3 + 2.4i across c and 10 + 0.96i along c. Depending on the polarisation, it reflects 61% across c and 28% along c, a contrast of 33 points.", "Between 0.5 and 5 eV, a small sphere of it in water absorbs with its most prominent peak at 1.94 eV, where its cross-section for each volume is 60 μm² per μm³ and ε is −3.5 + 2.3i for the polarisation that absorbs most. The sphere's plasmon needs ε₁ near −3.5 and a small ε₂.", "From 0.3 eV, the lowest energy that is looked at, to 2.04 eV the crystal is hyperbolic: ε₁ is negative for one polarisation and positive for another, and in both larger in size than ε₂. The loss matters least at 1.05 eV, where ε is −33 + 4.5i across c and 9.4 + 0.22i along c. Its upper end is set by the negative ε₁, and just beyond it ε is −2.4 + 2.4i across c.", "The remaining notes are on the crystal's structure and ground state.", "Another structure of this formula, one built by analogy with a form of PmSe₂, in space group P2_1/c, lies 18 meV per atom below the crystal."]}, "run_times": {"this_property": ["Our DFT code, r²SCAN single point with independent-particle optics (6 atoms, 432 k-points, 49 empty bands): 12 min on 4 vCPUs (AMD EPYC)."]}}